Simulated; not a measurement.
{"formula": "Y2Au2In", "space_group": "P4/mbm", "property": "optical response and colour of a metal", "method": {"name": "r²SCAN", "program": "dft", "known_error": "In our tests on 21 metals, its reflectance near 633 nm missed the measured one by 4 percentage points in the median, but by 19 to 28 in copper, TiN and AuAl₂, and in an earlier test by 38 in VN."}, "notes": ["The spectrum is that of independent particles, without local fields or spin–orbit coupling. The free electrons' damping isn't calculated, but taken as 0.1 eV. The transitions between bands are smeared by 0.1 eV, and their lifetimes, which would smooth peaks and dips, are left out.", "A reflectance is a flat surface's at normal incidence, and the colour is that of its mirror reflection in daylight. They and ε are means over polarisations. The film is free-standing and has that mean ε, and the sunlight is AM1.5G. The sphere is far smaller than the wavelength, and a value for a range is a mean over photon energy. The dip is the lowest clear local minimum from 390 to 750 nm, and its place is only rough.", "r²SCAN puts the filled d bands of Au too high, so any transitions from them begin too low, in a true metal by some tenths of an eV.", "The lowest plasmon is taken as the first energy at which ε₁ rises through zero with an ε₂ under 2, or under 5 if that zero is sharp. The strongest peak of energy loss can lie far higher. Over 8 eV ε₁ often grazes zero, so the plasmon can be many eV wide, and another zero could have counted. Its energy hasn't been tested against measurement."], "structure": {"cell": {"a": 7.919, "c": 3.731}, "sites": [["Y", "4g", 0.1697, 0.6697, 0], ["Au", "4h", 0.3717, 0.8717, 0.5], ["In", "2b", 0, 0, 0.5]], "relaxed_in": "r²SCAN", "starting_structure": "a calculated one from the Materials Project"}, "values": {"unscreened_plasma_energy_of_free_electrons_eV": 4.02, "least_unscreened_plasma_energy_over_polarisations_eV": 3.05, "polarisation_of_plasmon_and_onset": "along c", "lowest_plasmon_eV": 11.16, "interband_onset_eV": null, "reflectance_percent": {"450 nm": 47, "550 nm": 45, "633 nm": 64, "650 nm": 66}, "permittivity_at_633_nm": {"ε1": -7.3, "ε2": 11}, "dip_in_reflectance": {"wavelength_nm": 540, "reflectance_percent": 45}, "interband_ε2": {"0.5 eV": 51, "0.75 eV": 49, "1 eV": 39, "1.25 eV": 28, "1.5 eV": 23, "2 eV": 10, "3 eV": 14, "5 eV": 5.6}, "plasmonic_quality_−ε1/ε2_at_633_nm": 0.65, "colour_CIELAB": {"L*": 75, "a*": 11, "b*": 1, "C*": 11}, "sunlight_absorbed_by_an_opaque_piece_percent": 39, "daylight_through_a_10_nm_film_percent": 36, "width_of_hyperbolic_range_eV": 0.0, "absorption_of_a_small_sphere_in_water_um2_per_um3": {"400 to 700 nm": 20, "700 to 1350 nm": 4.5}, "mean_interband_ε2_from_800_to_2500_nm": 37}, "ground_state": {"method": "r²SCAN", "program": "dft", "energy_above_hull_meV_per_atom": 0, "magnetic_order": "none"}, "notes_on_the_results": {"notes": ["The free electrons' plasma energy is 4.02 eV (3.0 across c and 5.5 along c). The plasmon is given for light polarised along c, where the crystal conducts best. That polarisation's ε₁ first rises through zero at 2.78 eV, but with an ε₂ of 8.4 that is too damped to count as a plasmon. The lowest zero that is sharp, or has little loss, is the plasmon at 11.16 eV.", "Up to 8 eV, the mean ε₂ of the transitions between bands has a local peak of 14 at 2.6 eV. For light polarised along c, the ε₂ of the transitions between bands is already over 1 at 0.3 eV, the lowest energy that is looked at, so no onset is given. A clear window, in which it stays under 1 just above the plasmon, is looked for only where the plasmon lies under 5 eV.", "At 633 nm, by axis, ε is −6.4 + 14i across c and −9.2 + 5.6i along c. Depending on the polarisation, it reflects 59% across c and 74% along c, a contrast of 15 points.", "Between 0.5 and 5 eV, a small sphere of it in water absorbs with its most prominent peak at 2.12 eV, where its cross-section for each volume is 26 μm² per μm³ and ε is −4.5 + 5.0i for the polarisation that absorbs most. By 5 eV that cross-section has risen further, to 85. The sphere's plasmon needs ε₁ near −3.5 and a small ε₂.", "From 5.98 eV to 7.44 eV, ε₁ is negative for one polarisation and positive for another, and that is the widest of several such stretches. But to count as hyperbolic it has to be larger in size than ε₂ in both, and no such range is 0.05 eV wide. Within that stretch it comes nearest at 6.84 eV, where ε is −0.91 + 4.2i across c and 0.58 + 4.1i along c."]}, "run_times": {"this_property": ["r²SCAN single point with independent-particle optics (10 atoms, 252 k-points, 86 empty bands): 23 min on 4 vCPUs (AMD EPYC)."]}}